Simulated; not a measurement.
{"formula": "Ba6Sc2Al4O15", "space_group": "P2/c", "property": "doping limits", "method": {"name": "r²SCAN supercells of the charged native defects, at one k-point, corrected for their size, and set against HSE06's band edges", "program": "VASP 6.6.1, with our DFT code for the band edges and the permittivity, and pydefect 0.10.1 for the correction", "known_error": "Where two crystals' limits differed by 0.75 eV or more, the one with the lower value had reached the higher measured carrier density in 26 of 26 p-type pairs, mostly against three oxides, and 36 of 47 n-type ones, and in wide gaps the limits can be too hopeful by 0.7 eV or more."}, "notes": ["A limit is the Fermi level at which the first of these native defects costs nothing, and says nothing of whether a dopant dissolves or is shallow.", "The remaining notes are on the crystal's structure and ground state.", "The gap in r²SCAN is typically 20 to 30% too narrow, by our tests."], "caution": "Some of these results are doubtful; see the notes after them.", "values": {"host_band_gap_eV": 5.37, "p_type_limit_above_valence_band_eV": 1.12, "n_type_limit_below_conduction_band_eV": 0.45, "growth_for_these_limits": "the best for each doping"}, "structure": {"cell": {"a": 7.756, "b": 5.769, "c": 18.067, "beta": 92.02}, "sites": [["Ba", "2e", 0, 0.2347, 0.25], ["Ba", "2f", 0.5, 0.1926, 0.25], ["Ba", "4g", 0.0276, 0.2475, 0.5884], ["Ba", "4g", 0.4987, 0.2533, 0.5806], ["Sc", "4g", 0.2515, 0.2496, 0.4114], ["Al", "4g", 0.2226, 0.2581, 0.7715], ["Al", "4g", 0.2492, 0.2485, 0.0535], ["O", "2e", 0, 0.7205, 0.25], ["O", "4g", 0.0563, 0.2597, 0.1037], ["O", "4g", 0.2366, 0.0038, 0.4965], ["O", "4g", 0.238, 0.4933, 0.9923], ["O", "4g", 0.2444, 0.023, 0.8347], ["O", "4g", 0.2658, 0.4843, 0.3213], ["O", "4g", 0.3174, 0.1839, 0.6902], ["O", "4g", 0.4674, 0.251, 0.0889]], "relaxed_in": "r²SCAN", "starting_structure": "a guess, made by putting other elements into another crystal's structure, and relaxing or resizing it with learned potentials"}, "ground_state": {"method": "r²SCAN", "program": "our DFT code", "energy_above_hull_meV_per_atom": 0, "magnetic_order": "none"}, "notes_on_the_results": {"notes": ["The limits are from vacancies of Ba, Sc, Al and O; interstitial Ba, Sc, Al and O; the antisites O on Ba, O on Sc, O on Al, Ba on O, Sc on O, Sc on Ba, Al on O, Al on Ba and Ba on Sc. Of the sites of Ba and O, only three each were calculated. Net charges are in brackets, with any spin. With its electrons paired, each is taken at its usual charges, or, if it has none, at growing charges of both signs, up to one that is too great for it, and beyond 4 only as far as its ions' full charges lead. Unpaired electrons are tried where one of those states has a level for them. A listed state needn't be the defect's stable one anywhere in the gap, and at a high charge may include carriers that the host traps beside it. The supercell has 108 atoms, and its images lie 9.7 Å apart. There, at one mean-value k-point, away from Γ, VASP relaxed 186 defect structures with PBEsol, and then, with r²SCAN, each defect's best at each charge that it held. A relaxation stops, often at its first step in the second functional, once it is predicted to gain under 4 meV more in the first or 8 meV in the second, and that gain is counted. One that runs out of steps may have up to 50 meV left. The size correction (after Kumagai and Oba) uses a static permittivity of 15 to 23 by axis.", "Aligned by the mean electrostatic potential, HSE06's valence-band top lies 0.77 eV below r²SCAN's, and its conduction-band bottom 0.29 eV above r²SCAN's, whose gap is 4.32 eV with the supercell's settings. The chemical potentials are bounded by the crystal's competing phases, calculated in our DFT code with r²SCAN at 0 K, and by O₂ at 1000 K and 1 bar, with free energies from CODATA and the NIST-JANAF tables. Any lower form of its own formula is ignored.", "p-type limit: 1.12 eV, counted from the valence-band top into the gap. With the Fermi level there, the O vacancy (2+) costs nothing. This is in the growth that favours p-type doping most, with chemical potentials, counted from the elements at 0 K, of −4.48 eV for Ba, −8.35 eV for Sc, −7.38 eV for Al and −1.10 eV for O, in equilibrium with O₂ gas at 1000 K and 1 bar, solid Ba₄Al₂O₇ from the Materials Project and solid Ba₇Sc₆Al₂O₁₉ from the Materials Project.", "In that growth, with the Fermi level at the valence-band top, the formation energies, in the order in which the donors would pin it, are −2.23 eV for the O vacancy (2+), −1.48 eV for interstitial Sc (3+), −2.04 eV for Al on O (5+), −1.15 eV for interstitial Al (3+), −1.09 eV for Ba on O (4+), −1.04 eV for Sc on O (5+), 0.03 eV for Al on O (4+, spin 1/2), 0.05 eV for interstitial Ba (2+), 0.81 eV for Sc on O (4+, spin 1/2), 0.44 eV for Sc on Ba (+), 1.78 eV for Ba on O (3+, spin 1/2), 3.33 eV for Al on O (3+), 3.43 eV for Sc on O (3+), 1.40 eV for Al on Ba (+), 2.99 eV for interstitial Al (2+, spin 1/2), 1.51 eV for the O vacancy (+, spin 1/2), 3.42 eV for interstitial Sc (2+, spin 1/2), 5.08 eV for Ba on O (2+), 7.21 eV for Al on O (2+, spin 1/2), 7.55 eV for Sc on O (2+, spin 1/2), 3.87 eV for O on Al (+), 4.66 eV for interstitial Ba (+, spin 1/2), 9.41 eV for Ba on O (+, spin 1/2), 11.20 eV for Al on O (+) and 11.96 eV for Sc on O (+, spin 1). Around the O vacancy (2+), one O atom nearby moves 1.8 Å, to lie between two empty sites, and then has 2 Al at 1.86 Å.", "n-type limit: 0.45 eV, counted from the conduction-band bottom into the gap. With the Fermi level there, interstitial O (2−) costs nothing. This is in the growth that favours n-type doping most, with chemical potentials, counted from the elements at 0 K, of −0.02 eV for Ba, −1.50 eV for Sc, −0.51 eV for Al and −5.63 eV for O, in equilibrium with solid Ba₇Sc₆Al₂O₁₉ from the Materials Project, solid Ba₄Al₅ from the Materials Project and solid Ba₃AlO₄ from the Materials Project.", "In that growth, with the Fermi level at the conduction-band bottom, the formation energies, in the order in which the acceptors would pin it, are −0.90 eV for interstitial O (2−), −0.74 eV for the Sc vacancy (3−), −1.09 eV for O on Al (5−), −0.44 eV for the Al vacancy (3−), −0.14 eV for O on Sc (5−), 0.34 eV for O on Ba (4−), 0.27 eV for the Ba vacancy (2−), 1.98 eV for O on Al (4−, spin 1/2), 0.67 eV for Ba on Sc (−), 3.07 eV for O on Sc (4−, spin 1/2), 3.23 eV for O on Ba (3−, spin 1/2), 3.45 eV for Al on O (3−), 4.96 eV for Ba on O (4−, spin 1), 2.98 eV for the Al vacancy (2−, spin 1/2), 3.04 eV for Al on O (2−, spin 1/2), 5.34 eV for O on Sc (3−), 5.49 eV for Ba on O (3−, spin 1/2), 5.59 eV for O on Al (3−), 4.06 eV for the Sc vacancy (2−, spin 1/2), 2.36 eV for interstitial O (−, spin 1/2), 7.09 eV for Sc on O (3−, spin 2), 5.88 eV for Ba on O (2−), 6.06 eV for O on Ba (2−), 3.64 eV for Al on O (−, spin 1), 8.34 eV for O on Al (2−, spin 1/2), 4.34 eV for the Ba vacancy (−, spin 1/2), 8.90 eV for O on Sc (2−, spin 1/2), 5.21 eV for Sc on O (−), 6.06 eV for Ba on O (−, spin 1/2), 11.18 eV for O on Ba (−, spin 1/2), 12.31 eV for O on Al (−) and 13.65 eV for O on Sc (−). Where a defect costs more at a greater charge, by these energies it never takes that charge with the Fermi level in the gap. For Sc on O (2−) there is only a rough estimate from PBEsol, by which it would pin the Fermi level later. Interstitial O (2−) has 1 Al at 1.86 Å and 2 Ba at 2.61 to 2.68 Å.", "HSE06 often falls short in a gap this wide. DD-RSH-CAM, a hybrid whose exact exchange follows the crystal's screening in r²SCAN, puts the band edges 6.9 eV apart, by our DFT code and without spin–orbit coupling. In oxides that is often 0.5 eV or more too wide. With its edges in place of HSE06's, the same defects would give a p-type limit of 2.19 eV and an n-type limit of 0.92 eV. In our tests on four oxides and nitrides, published n-type limits lay within about 0.2 eV of DD-RSH-CAM's, and three p-type ones between the two hybrids'.", "O on Ba (2+), O on Ba (+), O on Sc (+), O on Al (3+) and O on Al (2+) are left out, since each doesn't hold that charge here, and takes electrons from the valence band or from distant atoms. Sc on O (4−) is left out, since it doesn't hold that charge here, and gives electrons to the conduction band or to distant atoms. Whether a defect holds a charge was tested only in PBEsol or r²SCAN, so a state that is left out might be held with the Fermi level between r²SCAN's band edge and HSE06's. One of the runs for each of Sc on O (5+), O on Ba (4−), O on Sc (3−) and O on Sc (5−) gave no usable energy, so a cheaper form may have been missed. A hole or an electron in a wide orbital that is made of a band's own states is taken to move with that band's edge from r²SCAN to HSE06. The formation energies above include that change, which is 0.29 eV for interstitial Sc (2+, spin 1/2), 0.77 eV for the Sc vacancy (2−, spin 1/2) and 0.77 eV for O on Ba (−, spin 1/2)."]}, "run_times": {"this_property": ["Our DFT code, r²SCAN single point (54 atoms, 12 k-points): 7 s on 16 vCPUs (AMD EPYC).", "Our DFT code, HSE06 single point with band energies (54 atoms, 8 k-points, bands at 1 k-point): 4.2 min on 32 vCPUs (Intel Xeon).", "Our DFT code, r²SCAN single point with band energies (54 atoms, 30 k-points, bands at 4 k-points): 17 s on 16 vCPUs (Intel Xeon).", "Our DFT code, r²SCAN DFPT Γ-point phonons, permittivity and Born charges with their ground state (54 atoms, 12 k-points, further k-points of its own for the field's response): 2.6 min on 16 vCPUs (AMD EPYC).", "pydefect, finite-size charge corrections, 242 runs: 2 to 4 s each on 4 vCPUs, summing to 11 min.", "Our DFT code, r²SCAN DFPT permittivity and Born charges with their ground state (54 atoms, 12 k-points, further k-points of its own for the field's response): 30 s on 16 vCPUs (AMD EPYC).", "Our DFT code, RPA@r²SCAN dielectric matrix at one q-point with its ground state (54 atoms, 2 k-points, 3,370 empty bands, 100 eV screening cutoff): 3.1 min on 16 vCPUs (AMD EPYC).", "Our DFT code, DD-RSH-CAM single point (54 atoms, 8 k-points): 3.9 min on 32 vCPUs (Intel Xeon).", "Our DFT code, DD-RSH-CAM's screened stand-in single point with band energies (54 atoms, 8 k-points, bands at 1 k-point): 5.4 min on 32 vCPUs (Intel Xeon).", "Its runs, timed or not, include those on the perfect crystal, and any on an element, but not those behind its hull of competing phases."]}}